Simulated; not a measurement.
{"material": "amorphous La₆₄Si₁₈Zr₁₈ oxide", "family": "amorphous high-κ oxides", "design": {"base": "La", "second": "Si", "second_percent": 18, "third": "Zr", "third_percent": 18, "fourth": null, "fourth_percent": 0, "nitrogen": 0}, "nominal_atomic_percent": {"La": 23.88, "O": 62.69, "Si": 6.72, "Zr": 6.72}, "method": "One cell of this glass, which learned potentials quenched from the melt and DFT then relaxed. One cell's values scatter about the glass's. Springs kept the hot anions from pairing. So fast a quench leaves more disorder than a real glass has, and the composition may really crystallise or unmix. VASP then calculated the cells in r²SCAN+rVV10 at one k-point, without spin. A cell counts as relaxed if no force is over 0.15 eV/Å. A learned potential proposes how the ions follow a strain or a field, and directions in which it slides are pinned. That can leave one cell's modulus a fifth too high. The moduli are Voigt's averages, an upper bound. Neighbours are counted within 1.32 times the cation's usual distance to its three nearest anions, and their means are over the cations. The mean bond length averages each kind of bond's median. The formation energy is from the elements' crystals and molecules, whose runs had their own cutoff and k-meshes, with no correction. The electrons' responses are plain r²SCAN's. The spectrum is of independent electrons on a finer mesh, with the empty bands raised by HSE06's shift. Tauc's line is fitted where α is 30,000 to 200,000 per cm, and no gap is given where it ends well below the cells' lowest transitions. The index is at 633 nm, from ε∞ in a finite field, with that spectrum's dispersion.", "check_against_measurements": {"summary": "Against measurements on dense films and bulk glasses of oxides and oxynitrides, this method's mean error, and its root-mean-square error in a change, were: density 1% low and 5% (45 cases); Young's modulus 18% low and 21% (29 cases); index 1% high and 3% (34 cases); dielectric constant κ 3% low and 37% (76 cases); Tauc gap 13% low and 23% (31 cases, and 1 with no value). Over amorphous materials of all sorts, they were 1% high and 2% for 50 bond lengths, and 1% high and 13% for 53 coordination numbers. No formation energy or thermal conductivity was compared.", "properties": {"density": {"bar": "met", "least_change_taken_as_resolved": "12%"}, "Young's modulus": {"bar": "missed, with an error in a change of 21% (23% among films), against a bar of 11% and 64% for predicting no change", "least_change_taken_as_resolved": "26%"}, "refractive index": {"bar": "missed, with an error in a change of 4.1% among films, against a bar of 3.5% and 19% for predicting no change", "least_change_taken_as_resolved": "7%"}, "dielectric constant κ": {"bar": "missed, with an error in a change of 37% (45% among films), against a bar of 15% and 90% for predicting no change", "least_change_taken_as_resolved": "57%"}, "Tauc gap": {"bar": "missed, with an error in a change of 23%, against a bar of 9% and 39% for predicting no change", "least_change_taken_as_resolved": "26%"}, "mean bond length": {"bar": "missed, with an error in a change of 2.7% among films, against a bar of 2% and 22% for predicting no change", "least_change_taken_as_resolved": "4%"}, "mean coordination number": {"bar": "missed, with an error in a change of 13% (15% among films), against a bar of 10% and 69% for predicting no change", "least_change_taken_as_resolved": "17%"}}}, "known_limit": "In the comparison with measurements, five of nine films with much La or Zr had a calculated κ of 1.6 to 1.8 times the measured one, though two of LaLuO₃ had a third too little. So a rise in κ that comes from adding either may not be real.", "atoms_in_the_cell": {"La": 24, "O": 62, "Si": 6, "Zr": 7}, "density_g_per_cm3": 5.647, "youngs_modulus_gpa": 83.852, "mean_coordination": 6.351, "mean_bond_length_angstrom": 2.337, "formation_energy_ev_per_atom": -3.632, "bulk_modulus_gpa": 82.664, "shear_modulus_gpa": 31.501, "failures": [], "structure_from_the_learned_potential": {"cubic_cell_side_angstrom": 11.516, "positions_angstrom": {"La": [[2.978, 0.921, 10.847], [1.351, 9.676, 8.643], [2.429, 5.725, 7.576], [7.292, 6.168, 10.359], [3.83, 5.321, 0.148], [0.206, 2.402, 8.669], [1.11, 9.236, 2.024], [10.088, 6.092, 2.145], [9.943, 3.619, 5.676], [11.265, 7.217, 10.681], [4.931, 10.681, 2.308], [1.303, 4.986, 3.779], [0.057, 1.603, 2.162], [4.917, 8.803, 7.979], [4.092, 7.058, 3.731], [3.866, 2.476, 2.787], [0.313, 8.009, 5.29], [7.839, 1.873, 2.698], [10.682, 0.029, 5.629], [7.896, 1.45, 8.302], [6.681, 10.312, 5.325], [7.795, 6.52, 5.252], [8.977, 9.134, 7.941], [9.139, 9.711, 2.3]], "O": [[9.817, 1.58, 9.93], [0.747, 0.344, 9.879], [1.607, 8.628, 11.11], [11.169, 11.037, 1.091], [7.432, 8.293, 0.716], [5.726, 2.307, 7.218], [9.809, 7.047, 6.577], [5.629, 11.087, 7.327], [8.091, 7.118, 2.912], [1.623, 2.407, 3.906], [1.619, 2.723, 0.395], [2.168, 9.502, 4.389], [7.149, 8.354, 6.487], [9.602, 2.043, 1.13], [10.61, 9.498, 9.81], [2.986, 0.348, 1.63], [4.493, 8.837, 5.481], [8.582, 10.819, 0.411], [9.375, 6.713, 9.096], [7.433, 11.183, 3.27], [4.223, 11.322, 4.752], [5.624, 5.709, 4.852], [11.256, 9.681, 6.883], [6.055, 8.591, 3.08], [2.984, 10.506, 6.839], [4.524, 7.344, 10.432], [5.872, 2.728, 3.971], [3.329, 4.822, 2.678], [1.352, 1.207, 6.378], [1.194, 3.818, 6.043], [10.816, 9.725, 3.904], [3.428, 10.251, 9.709], [8.088, 3.591, 9.419], [9.994, 1.802, 4.019], [7.031, 8.469, 9.432], [2.276, 6.471, 5.294], [8.224, 10.932, 9.412], [3.562, 2.524, 5.6], [11.167, 3.878, 10.595], [4.635, 4.723, 7.28], [5.735, 6.412, 1.576], [10.08, 1.822, 7.177], [10.257, 5.483, 4.344], [5.564, 4.733, 10.159], [0.309, 6.963, 8.26], [10.627, 4.68, 7.701], [0.735, 7.154, 3.046], [11.497, 4.096, 1.782], [8.563, 11.007, 6.463], [2.891, 7.898, 8.007], [5.86, 1.165, 1.365], [3.401, 1.684, 8.558], [5.756, 1.801, 10.168], [1.38, 5.54, 0.128], [9.069, 5.351, 0.148], [5.318, 10.181, 0.039], [4.43, 3.027, 0.504], [3.487, 8.744, 1.734], [10.535, 8.162, 1.137], [7.661, 4.192, 5.912], [7.217, 3.153, 0.588], [2.963, 4.241, 9.438]], "Si": [[3.365, 10.011, 5.326], [6.759, 7.551, 2.027], [10.384, 6.251, 7.89], [5.884, 2.325, 0.184], [1.909, 2.449, 5.53], [0.716, 4.071, 0.301]], "Zr": [[7.149, 9.891, 10.839], [5.691, 3.826, 5.679], [10.295, 11.271, 10.744], [3.639, 8.864, 11.192], [4.723, 3.455, 8.876], [4.128, 0.848, 6.93], [9.122, 3.338, 11.058]]}}, "structure_relaxed_by_dft": {"cubic_cell_side_angstrom": 11.471, "positions_angstrom": {"La": [[3.003, 0.877, 10.812], [1.331, 9.627, 8.625], [2.385, 5.696, 7.561], [7.208, 6.184, 10.354], [3.813, 5.291, 0.178], [0.288, 2.403, 8.644], [1.115, 9.204, 2.008], [10.051, 6.074, 2.132], [9.898, 3.607, 5.684], [11.186, 7.186, 10.641], [4.878, 10.61, 2.307], [1.286, 4.948, 3.766], [0.088, 1.594, 2.122], [4.893, 8.772, 7.949], [4.046, 7.027, 3.738], [3.877, 2.455, 2.788], [0.296, 7.965, 5.27], [7.823, 1.836, 2.661], [10.667, 0.033, 5.597], [7.863, 1.45, 8.24], [6.653, 10.3, 5.319], [7.74, 6.504, 5.225], [8.945, 9.104, 7.916], [9.098, 9.676, 2.282]], "O": [[9.79, 1.607, 9.865], [0.751, 0.348, 9.853], [1.603, 8.583, 11.04], [11.12, 10.983, 1.1], [7.386, 8.314, 0.722], [5.69, 2.296, 7.205], [9.756, 6.99, 6.539], [5.595, 11.063, 7.323], [8.079, 7.126, 2.906], [1.627, 2.382, 3.883], [1.629, 2.724, 0.373], [2.164, 9.457, 4.352], [7.134, 8.335, 6.458], [9.594, 2.035, 1.082], [10.548, 9.472, 9.79], [2.907, 0.292, 1.639], [4.484, 8.797, 5.456], [8.509, 10.841, 0.435], [9.312, 6.679, 9.061], [7.391, 11.119, 3.264], [4.202, 11.288, 4.73], [5.593, 5.685, 4.825], [11.202, 9.639, 6.855], [6.006, 8.535, 3.089], [2.968, 10.439, 6.825], [4.542, 7.285, 10.377], [5.889, 2.701, 3.948], [3.318, 4.784, 2.677], [1.443, 1.164, 6.354], [1.197, 3.781, 6.047], [10.764, 9.683, 3.901], [3.43, 10.198, 9.651], [8.024, 3.582, 9.357], [9.963, 1.79, 3.986], [6.997, 8.463, 9.406], [2.252, 6.434, 5.285], [8.21, 10.917, 9.383], [3.582, 2.535, 5.558], [11.136, 3.907, 10.525], [4.604, 4.724, 7.266], [5.761, 6.357, 1.521], [10.113, 1.812, 7.136], [10.233, 5.442, 4.319], [5.534, 4.684, 10.148], [0.293, 6.975, 8.232], [10.646, 4.658, 7.692], [0.751, 7.111, 3.026], [11.455, 4.091, 1.767], [8.541, 10.991, 6.438], [2.87, 7.856, 7.989], [5.808, 1.146, 1.368], [3.336, 1.693, 8.541], [5.731, 1.754, 10.119], [1.385, 5.555, 0.134], [9.034, 5.359, 0.137], [5.252, 10.168, 0.039], [4.398, 2.996, 0.488], [3.487, 8.65, 1.711], [10.497, 8.134, 1.14], [7.632, 4.178, 5.904], [7.197, 3.125, 0.572], [2.908, 4.22, 9.402]], "Si": [[3.35, 9.97, 5.305], [6.734, 7.527, 2.019], [10.336, 6.222, 7.867], [5.86, 2.298, 0.173], [1.931, 2.434, 5.504], [0.727, 4.075, 0.284]], "Zr": [[7.097, 9.908, 10.799], [5.666, 3.804, 5.659], [10.236, 11.258, 10.704], [3.628, 8.799, 11.131], [4.684, 3.446, 8.846], [4.071, 0.845, 6.913], [9.088, 3.345, 10.979]]}}, "run_times": ["melt and quench on the learned potential PET-MAD-S 1.6 (with VASP's single points, to correct its pressure), 6 runs (99 to 102 atoms): 3,969 to 7,747 s each on 4 vCPUs (AMD EPYC, Intel Xeon).", "r²SCAN+rVV10 relaxation in VASP, 6 runs (99 to 102 atoms): 460 to 2,014 s each on 16 vCPUs (AMD EPYC, Intel Xeon).", "r²SCAN response to a field in VASP, 4 runs (99 to 102 atoms): 2,842 to 5,243 s each on 16 vCPUs (AMD EPYC, Intel Xeon).", "r²SCAN+rVV10 force constants in VASP, 4 runs (99 to 102 atoms): 1,135 to 3,168 s each on 16 vCPUs (AMD EPYC).", "r²SCAN+rVV10 elastic constants in VASP, 6 runs (99 to 102 atoms): 1,913 to 5,215 s each on 16 vCPUs (AMD EPYC, Intel Xeon).", "HSE06 levels in VASP, 4 runs (99 to 102 atoms): 442 to 723 s each on 16 vCPUs (AMD EPYC, Intel Xeon).", "r²SCAN optical spectrum in VASP, 4 runs (99 to 102 atoms): 1,333 to 1,672 s each on 16 vCPUs (AMD EPYC, Intel Xeon)."]}